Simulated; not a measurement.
{"formula": "AlVO4", "space_group": "I-4", "property": "point defect", "of": {"defect": "Gd on V's site"}, "method": {"name": "r²SCAN supercell at one k-point, searched from several starting structures in PBEsol, corrected for its size, and set against HSE06's band edges, with the 4f electrons of Gd held in the core, as many as Gd³⁺ has", "program": "VASP 6.6.1, with our DFT code for the band edges and the permittivity, and pydefect 0.10.1 for the correction", "known_error": "This sort of defect wasn't checked systematically, but donors' levels deeper than 0.1 eV were 0.4 eV from measured ones on average, and anion vacancies' 0.6 eV; any level at which the 4f shell of Gd gains or loses an electron is missing, and so is any charge that needs one; formation energies were 0.5 eV off for Schottky and Frenkel pairs, nearly all in halides, and a like calculation of neutral oxygen vacancies was 0.8 eV off."}, "notes": ["Charges from 0 to −2 were calculated, in a supercell of 48 atoms whose images lie 11.1 Å apart. There, at one mean-value k-point, away from Γ, VASP relaxed six defect structures with PBEsol, and then, with r²SCAN, the best at each charge that the defect held. A relaxation stops, often at its first step in the second functional, once it is predicted to gain under 4 meV more in the first or 8 meV in the second, and that gain is counted. One that runs out of steps may have up to 50 meV left. The size correction (after Kumagai and Oba) uses a static permittivity of 4.4 to 4.5 by axis.", "The remaining notes are on the crystal's structure and ground state.", "In our tests on thirteen oxides of pentavalent V, the gap in r²SCAN was from 13% narrower than the measured one to 30% wider, and more often wider."], "caution": "Some of these results are doubtful; see the notes after them.", "values": {"stable_charges": null, "transition_levels": null, "formation_energy_with_fermi_level_at_valence_band_top_eV": null, "formation_energy_with_fermi_level_in_mid_gap_eV": null}, "structure": {"cell": {"a": 5.547, "c": 7.937}, "sites": [["Al", "2a", 0, 0, 0], ["V", "2c", 0, 0.5, 0.25], ["O", "8g", 0.0438, 0.2536, 0.1267]], "relaxed_in": "r²SCAN", "starting_structure": "a calculated one from the Open Quantum Materials Database"}, "ground_state": {"method": "r²SCAN", "program": "our DFT code", "energy_above_hull_meV_per_atom": 40, "magnetic_order": "none"}, "notes_on_the_results": {"notes": ["The band edges are HSE06's, by our DFT code, 5.0 eV apart. Aligned by the mean electrostatic potential, HSE06's valence-band top lies 0.74 eV below r²SCAN's, and its conduction-band bottom 0.50 eV above r²SCAN's, whose gap is 3.78 eV with the supercell's settings. Unless it is said below, a deep level stays put while those edges move, so its depth changes by that edge's shift.", "The defect's levels aren't settled, since at a charge of 0 and −2 the whole cell rearranged. Started from the same rearrangement, the perfect supercell gains nothing that matters in PBEsol, so the rearrangement is the defect's own, and reaches too far for this cell.", "These further numbers aren't settled. States at a charge of 0 and −2 aren't counted, since the whole cell rearranged. If they are counted, then by r²SCAN's own states, at 0 and −2, (0/−2) lies 2.34 eV above the valence-band top. The formation energy in mid-gap is then 7.52 eV, under the conditions of growth that favour the defect most.", "The remaining notes are on the crystal's structure and ground state.", "The crystal's relaxation moved far from the starting structure.", "The crystal lies 40 meV per atom above another structure of this formula, one from the Materials Project in space group P-1."]}, "run_times": {"this_property": ["Our DFT code, r²SCAN single point (6 atoms, 4×4×4 k-mesh): 5 s on 4 vCPUs (AMD EPYC).", "Our DFT code, HSE06 single point with band energies (6 atoms, 4×4×4 k-mesh, bands at 1 k-point): 13 s on 16 vCPUs (AMD EPYC).", "Our DFT code, r²SCAN single point with band energies (6 atoms, 6×6×6 k-mesh, bands at 4 k-points): 6 s on 4 vCPUs (AMD EPYC).", "Our DFT code, r²SCAN DFPT Γ-point phonons, permittivity and Born charges with their ground state (6 atoms, 4×4×4 k-mesh, further k-points of its own for the field's response): 20 s on 4 vCPUs (AMD EPYC).", "pydefect, finite-size charge corrections, 4 runs: 2 s each on 4 vCPUs (AMD EPYC), summing to 8 s.", "Its runs, timed or not, include those on the perfect crystal, and any on an element, but not those behind its hull of competing phases."]}}